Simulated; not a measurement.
{"series": "recombinative desorption, as the site changes (reaction: H* + H* → H₂(g); crystal: Ge; face: (001)-2×1; cover of the other sites: none)", "what_changes": "the site", "about": "These values are gathered from the members' own records, and the series may have further members that aren't given here. A pair of members is compared in the methods that have both. The methods disagree on it if two put it in opposite orders, each by more than any stated margin, and it's otherwise too close to tell if one is within that margin. Signs are counted likewise. A percentage is null where the mean size is within the margin. Agreement between methods doesn't show that they're right.", "quantities": [{"quantity": "the barrier from the lowest earlier minimum on the surface to the saddle, in eV", "methods_and_checks": ["Plane-wave PAW DFT on slabs in the DFT code, with no zero-point terms. A learned potential proposed the structures, r²SCAN+rVV10 converged them, and any other method is a single point on those. This sort of step missed our check against measurements. Against 6 measured barriers to the desorption of H₂ from Si, Ge and diamond, and of HCl and HBr from Ge, with zero-point terms added and the lowest of our mechanisms for each, r²SCAN+rVV10 was off by 0.33 eV on average (15% of their mean size), and too high in 4. On the same structures the error was 0.34 eV (15%) in HSE06-D3(BJ), 0.43 eV (19%) in rev-vdW-DF2, 0.49 eV (21%) in RPBE. Of 8 differences over 0.3 eV between those cases, r²SCAN+rVV10 had the right sign in 8, and was off by 0.63 eV (39%) on average. Most of the references rest on desorption peaks with an assumed prefactor, and are uncertain by about 15%. The largest misses, on diamond, are each for one mechanism. RPBE has no dispersion term, so can put a state that dispersion binds, as it does a large adsorbed molecule, far too high. The methods' agreement is therefore also counted without it."], "members": [{"member": "at facing atoms of two dimer rows (Ge–H and Ge–H)", "r²SCAN+rVV10": 1.86, "HSE06-D3(BJ)": 1.9, "rev-vdW-DF2": 1.49, "RPBE": 1.56}, {"member": "at neighbouring atoms of two dimers in one row (Ge–H and Ge–H)", "r²SCAN+rVV10": 1.53, "HSE06-D3(BJ)": 1.61, "rev-vdW-DF2": 1.26, "RPBE": 1.3}, {"member": "at the two atoms of one dimer (Ge–H and Ge–H)", "note": "Its own record lists a doubt.", "r²SCAN+rVV10": 1.97, "HSE06-D3(BJ)": 1.98, "rev-vdW-DF2": 1.7, "RPBE": 1.74}], "agreement": {"margin": 0.03, "all methods but RPBE": {"on_each_member's_sign": {"agree": 3, "disagree": 0}, "on_each_pair's_order": {"agree": 3, "disagree": 0}}, "all methods": {"on_each_member's_sign": {"agree": 3, "disagree": 0}, "on_each_pair's_order": {"agree": 3, "disagree": 0}}, "HSE06-D3(BJ) against r²SCAN+rVV10": {"on_each_member's_sign": {"agree": 3, "disagree": 0}, "on_each_pair's_order": {"agree": 3, "disagree": 0}, "mean_difference": 0.0433, "mean_absolute_difference_as_percent_of_the_mean_size": 2.4, "mean_absolute_difference_in_changes_between_members_as_percent_of_their_mean_size": 15.9}, "rev-vdW-DF2 against r²SCAN+rVV10": {"on_each_member's_sign": {"agree": 3, "disagree": 0}, "on_each_pair's_order": {"agree": 3, "disagree": 0}, "mean_difference": -0.303, "mean_absolute_difference_as_percent_of_the_mean_size": 17.0, "mean_absolute_difference_in_changes_between_members_as_percent_of_their_mean_size": 22.7}, "RPBE against r²SCAN+rVV10": {"on_each_member's_sign": {"agree": 3, "disagree": 0}, "on_each_pair's_order": {"agree": 3, "disagree": 0}, "mean_difference": -0.253, "mean_absolute_difference_as_percent_of_the_mean_size": 14.2, "mean_absolute_difference_in_changes_between_members_as_percent_of_their_mean_size": 15.9}}}, {"quantity": "the largest rise on the whole way from the reactants to the products, any desorption included, in eV", "methods_and_checks": ["Plane-wave PAW DFT on slabs in the DFT code, with no zero-point terms. A learned potential proposed the structures, r²SCAN+rVV10 converged them, and any other method is a single point on those. This sort of step missed our check against measurements. Against 6 measured barriers to the desorption of H₂ from Si, Ge and diamond, and of HCl and HBr from Ge, with zero-point terms added and the lowest of our mechanisms for each, r²SCAN+rVV10 was off by 0.33 eV on average (15% of their mean size), and too high in 4. On the same structures the error was 0.34 eV (15%) in HSE06-D3(BJ), 0.43 eV (19%) in rev-vdW-DF2, 0.49 eV (21%) in RPBE. Of 8 differences over 0.3 eV between those cases, r²SCAN+rVV10 had the right sign in 8, and was off by 0.63 eV (39%) on average. Most of the references rest on desorption peaks with an assumed prefactor, and are uncertain by about 15%. The largest misses, on diamond, are each for one mechanism. RPBE has no dispersion term, so can put a state that dispersion binds, as it does a large adsorbed molecule, far too high. The methods' agreement is therefore also counted without it."], "members": [{"member": "at facing atoms of two dimer rows (Ge–H and Ge–H)", "r²SCAN+rVV10": 1.86, "HSE06-D3(BJ)": 1.9, "rev-vdW-DF2": 1.49, "RPBE": 1.56}, {"member": "at neighbouring atoms of two dimers in one row (Ge–H and Ge–H)", "r²SCAN+rVV10": 1.53, "HSE06-D3(BJ)": 1.61, "rev-vdW-DF2": 1.26, "RPBE": 1.3}, {"member": "at the two atoms of one dimer (Ge–H and Ge–H)", "note": "Its own record lists a doubt.", "r²SCAN+rVV10": 1.97, "HSE06-D3(BJ)": 1.98, "rev-vdW-DF2": 1.7, "RPBE": 1.74}], "agreement": {"margin": 0.03, "all methods but RPBE": {"on_each_member's_sign": {"agree": 3, "disagree": 0}, "on_each_pair's_order": {"agree": 3, "disagree": 0}}, "all methods": {"on_each_member's_sign": {"agree": 3, "disagree": 0}, "on_each_pair's_order": {"agree": 3, "disagree": 0}}, "HSE06-D3(BJ) against r²SCAN+rVV10": {"on_each_member's_sign": {"agree": 3, "disagree": 0}, "on_each_pair's_order": {"agree": 3, "disagree": 0}, "mean_difference": 0.0433, "mean_absolute_difference_as_percent_of_the_mean_size": 2.4, "mean_absolute_difference_in_changes_between_members_as_percent_of_their_mean_size": 15.9}, "rev-vdW-DF2 against r²SCAN+rVV10": {"on_each_member's_sign": {"agree": 3, "disagree": 0}, "on_each_pair's_order": {"agree": 3, "disagree": 0}, "mean_difference": -0.303, "mean_absolute_difference_as_percent_of_the_mean_size": 17.0, "mean_absolute_difference_in_changes_between_members_as_percent_of_their_mean_size": 22.7}, "RPBE against r²SCAN+rVV10": {"on_each_member's_sign": {"agree": 3, "disagree": 0}, "on_each_pair's_order": {"agree": 3, "disagree": 0}, "mean_difference": -0.253, "mean_absolute_difference_as_percent_of_the_mean_size": 14.2, "mean_absolute_difference_in_changes_between_members_as_percent_of_their_mean_size": 15.9}}}, {"quantity": "the reaction energy, in eV", "methods_and_checks": ["Plane-wave PAW DFT on slabs in the DFT code, with no zero-point terms. A learned potential proposed the structures, r²SCAN+rVV10 converged them, and any other method is a single point on those. This sort of step missed our check against measurements. Against 6 measured barriers to the desorption of H₂ from Si, Ge and diamond, and of HCl and HBr from Ge, with zero-point terms added and the lowest of our mechanisms for each, r²SCAN+rVV10 was off by 0.33 eV on average (15% of their mean size), and too high in 4. On the same structures the error was 0.34 eV (15%) in HSE06-D3(BJ), 0.43 eV (19%) in rev-vdW-DF2, 0.49 eV (21%) in RPBE. Of 8 differences over 0.3 eV between those cases, r²SCAN+rVV10 had the right sign in 8, and was off by 0.63 eV (39%) on average. Most of the references rest on desorption peaks with an assumed prefactor, and are uncertain by about 15%. The largest misses, on diamond, are each for one mechanism. RPBE has no dispersion term, so can put a state that dispersion binds, as it does a large adsorbed molecule, far too high. The methods' agreement is therefore also counted without it."], "members": [{"member": "at facing atoms of two dimer rows (Ge–H and Ge–H)", "r²SCAN+rVV10": 0.84, "HSE06-D3(BJ)": 0.77, "rev-vdW-DF2": 0.48, "RPBE": 0.32}, {"member": "at neighbouring atoms of two dimers in one row (Ge–H and Ge–H)", "r²SCAN+rVV10": 1.01, "HSE06-D3(BJ)": 0.96, "rev-vdW-DF2": 0.63, "RPBE": 0.47}, {"member": "at the two atoms of one dimer (Ge–H and Ge–H)", "note": "Its own record lists a doubt.", "r²SCAN+rVV10": 1.23, "HSE06-D3(BJ)": 1.2, "rev-vdW-DF2": 0.82, "RPBE": 0.68}], "agreement": {"margin": 0.03, "all methods but RPBE": {"on_each_member's_sign": {"agree": 3, "disagree": 0}, "on_each_pair's_order": {"agree": 3, "disagree": 0}}, "all methods": {"on_each_member's_sign": {"agree": 3, "disagree": 0}, "on_each_pair's_order": {"agree": 3, "disagree": 0}}, "HSE06-D3(BJ) against r²SCAN+rVV10": {"on_each_member's_sign": {"agree": 3, "disagree": 0}, "on_each_pair's_order": {"agree": 3, "disagree": 0}, "mean_difference": -0.05, "mean_absolute_difference_as_percent_of_the_mean_size": 4.9, "mean_absolute_difference_in_changes_between_members_as_percent_of_their_mean_size": 10.3}, "rev-vdW-DF2 against r²SCAN+rVV10": {"on_each_member's_sign": {"agree": 3, "disagree": 0}, "on_each_pair's_order": {"agree": 3, "disagree": 0}, "mean_difference": -0.383, "mean_absolute_difference_as_percent_of_the_mean_size": 37.3, "mean_absolute_difference_in_changes_between_members_as_percent_of_their_mean_size": 12.8}, "RPBE against r²SCAN+rVV10": {"on_each_member's_sign": {"agree": 3, "disagree": 0}, "on_each_pair's_order": {"agree": 3, "disagree": 0}, "mean_difference": -0.537, "mean_absolute_difference_as_percent_of_the_mean_size": 52.3, "mean_absolute_difference_in_changes_between_members_as_percent_of_their_mean_size": 7.7}}}]}